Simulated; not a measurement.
{"material": "amorphous Si₆₁H₃₄C₅ at 2.059 g/cm³", "nominal_atomic_percent": {"C": 5.0, "H": 34.0, "Si": 61.0}, "how_its_cells_were_made": "Learned potentials (NEPs) cooled 6 melts of about 130 atoms (starting temperature 2200 to 2400 K) at 4.8 to 21 K/ps, at the stated density. Of several coolings of each, the amorphous one of lowest energy was annealed by the learned potential PET-MAD. The amorphous ones were 6 from NEP89. VASP, in r²SCAN+rVV10 without spin, then relaxed each glass's atoms at 0 K. Springs hindered gas molecules from forming while it was hot. The density is an input. So fast a quench leaves far more dangling bonds than a real film has, and the composition may really crystallise or unmix.", "caution": "Some of these results are doubtful; see the notes after them.", "remarks": ["Some of these results are doubtful; see the notes after them."], "cell": "Number 3 of 6. One cell's values scatter about the glass's.", "atoms_in_the_cell": {"C": 6, "H": 44, "Si": 79}, "structure": {"method": "A learned potential's quench, last relaxed in r²SCAN+rVV10 by our DFT code.", "cubic_cell_side_angstrom": 12.349, "positions_angstrom": {"C": [[11.9, 7.15, 3.68], [9.13, 6.94, 10.24], [11.7, 8.24, 2.65], [11.38, 7.28, 7.18], [0.18, 8.27, 7.11], [1.5, 6.12, 11.51]], "H": [[10.28, 9.18, 8.48], [12.24, 9.14, 2.96], [12.07, 7.96, 1.67], [9.39, 5.02, 12.0], [8.23, 6.4, 10.55], [1.55, 5.39, 3.19], [10.47, 7.68, 6.73], [9.92, 6.24, 9.99], [0.43, 8.52, 6.07], [11.33, 7.35, 4.59], [11.64, 6.37, 6.65], [8.23, 6.92, 6.96], [1.6, 10.1, 4.57], [2.03, 5.29, 11.95], [1.69, 7.51, 1.92], [9.45, 7.56, 11.07], [1.38, 6.9, 12.26], [0.84, 5.82, 8.46], [9.32, 7.65, 3.7], [10.7, 9.25, 5.11], [10.65, 8.52, 2.53], [8.96, 1.83, 8.1], [2.04, 6.52, 10.66], [8.56, 9.16, 6.73], [11.61, 3.65, 2.62], [0.96, 4.31, 4.99], [0.97, 3.35, 11.08], [11.05, 4.44, 10.22], [11.15, 7.01, 8.21], [10.05, 6.7, 1.26], [0.6, 7.05, 3.97], [10.65, 5.38, 5.01], [11.57, 6.18, 3.3], [8.9, 7.56, 9.38], [7.12, 8.74, 8.93], [7.39, 6.62, 0.49], [11.46, 7.71, 11.98], [2.48, 8.21, 5.93], [3.47, 6.82, 8.74], [1.08, 7.88, 7.58], [7.01, 6.49, 8.66], [0.47, 7.92, 9.98], [12.28, 9.21, 7.61], [0.51, 5.79, 11.18]], "Si": [[4.89, 0.83, 9.06], [4.82, 10.92, 6.3], [8.73, 0.49, 10.99], [11.83, 1.82, 0.27], [6.33, 8.49, 2.67], [8.58, 9.62, 0.51], [11.66, 11.81, 9.19], [2.88, 8.35, 2.17], [10.36, 10.69, 4.96], [6.98, 11.24, 1.03], [11.32, 3.35, 7.4], [3.82, 7.62, 5.68], [7.97, 3.68, 9.76], [6.88, 8.04, 0.41], [1.01, 11.26, 1.75], [8.04, 11.16, 4.83], [7.26, 5.29, 4.04], [1.96, 0.56, 7.07], [4.91, 2.31, 1.95], [4.47, 7.44, 3.49], [4.95, 5.18, 3.67], [3.94, 5.33, 5.88], [7.05, 10.21, 9.1], [4.02, 4.44, 1.59], [2.62, 10.7, 6.9], [8.18, 0.84, 0.84], [1.78, 3.21, 9.83], [5.0, 11.02, 9.92], [10.56, 9.88, 9.76], [5.07, 2.18, 7.19], [1.28, 10.12, 12.05], [7.04, 11.4, 7.04], [4.99, 2.28, 10.98], [11.98, 4.02, 1.19], [8.41, 1.11, 4.69], [7.01, 2.31, 5.95], [9.98, 5.24, 1.0], [7.89, 7.53, 4.05], [3.48, 9.28, 0.14], [3.89, 4.14, 10.08], [6.64, 3.9, 11.7], [10.01, 2.56, 3.75], [3.81, 1.39, 3.79], [0.93, 4.39, 8.04], [4.84, 4.39, 7.91], [3.04, 10.05, 9.07], [4.37, 11.44, 4.04], [10.31, 3.35, 9.52], [5.4, 8.64, 6.98], [12.17, 1.42, 4.13], [4.79, 5.41, 11.85], [12.21, 1.36, 6.45], [4.92, 7.75, 11.39], [7.13, 2.81, 1.35], [2.02, 4.1, 6.02], [1.76, 4.32, 2.18], [6.4, 10.75, 3.17], [4.27, 8.06, 9.07], [3.2, 2.09, 5.89], [12.07, 8.67, 11.03], [7.01, 5.08, 8.19], [10.28, 0.93, 1.87], [7.1, 1.52, 9.67], [10.11, 4.13, 5.59], [2.43, 10.3, 3.33], [1.59, 1.0, 0.93], [8.61, 4.1, 2.56], [10.85, 1.3, 10.5], [7.88, 4.44, 6.12], [8.65, 0.74, 7.11], [4.88, 11.21, 12.27], [7.62, 8.1, 6.3], [1.46, 11.43, 10.12], [10.76, 12.01, 6.95], [11.49, 11.74, 3.13], [2.45, 1.05, 9.31], [8.62, 10.55, 10.75], [3.91, 0.98, 0.28], [1.72, 2.11, 2.95]]}}, "density": {"method": "It's an input.", "g_per_cm3": 2.06}, "pressure": {"method": "The static pressure at that density, in r²SCAN+rVV10 by our DFT code.", "known_error": "It was within 1.5 GPa of VASP's in 19 films. It depends on the quench, and isn't a prediction of a deposited film's stress.", "gpa": 2.8}, "thermal_conductivity": {"method": "Calculated by the harmonic theory of Allen and Feldman, in r²SCAN+rVV10 without spin, by our plane-wave PAW DFT code. That relaxed the cell's atoms again at its volume, to 0.003 eV/Å, and found its force constants by perturbation theory, at 500 eV and the k-point (¼, ¼, ¼). They were interpolated to 4×4×4 wavevectors. The long-ranged forces of the Born charges are left out in this cell, where the filled and empty levels at that k-point, which may be a defect's, lie within 0.5 eV, and the levels there are smeared by 0.05 eV. A mode's diffusivity sums its couplings to the others by the heat flux, and we gave that sum's delta function a Gaussian's standard deviation of 1.1 meV, which is four spacings of the lower half of the modes. The modes have Bose–Einstein statistics, and the structure is frozen at every temperature. Anharmonicity, the long free paths of sound waves, any electrons' heat and a film's interfaces are left out.", "known_error": "It failed its check, and can read far too low. For 17 films of silicon nitride, silicon and carbon at room temperature, it gave a median 0.7 of the measured value, and 0.4 to 1.0 for eight in ten. It told them apart no better than one constant does. Hydrogenated silicon came out at a third of the measured value, and a bulk diamond-like carbon at under a tenth. Three carbon films read 0.8 to 1.5 at room temperature, and 0.4 to 0.9 at 100 K.", "cautions": ["Some of these results are doubtful; see the notes after them."], "at_300_k_w_per_m_k": 0.553, "along_x_y_and_z_at_300_k_w_per_m_k": [0.607, 0.424, 0.629], "by_temperature_w_per_m_k": {"100 K": 0.35, "150 K": 0.444, "200 K": 0.498, "250 K": 0.532, "300 K": 0.553, "400 K": 0.577, "500 K": 0.59, "600 K": 0.597}, "notes_on_the_results": {"cautions": ["In this cell, halving or doubling the Gaussian changes the value at 100 K by 13%."]}}, "notes_on_the_results": {"caution": ["Some or all of this glass's cells have partly unmixed, into domains about as wide as a cell. So the values can depend on the cell's size, and needn't be a uniform glass's."], "remarks": ["The cells together hold free molecules, which a real film might lose: 6 C2H6, 21 CH4."]}, "run_times": ["r²SCAN+rVV10 relaxation, perturbation theory and Allen–Feldman sums in our DFT code (129 atoms): 1,558 s on 16 vCPUs (AMD EPYC)."]}